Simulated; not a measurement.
{"series": "Permittivity and gap: anatase TiO₂ with n times 1 Si for Ti, in the lowest arrangement found, stress-free", "what_changes": "the share", "about": "These values are gathered from the members' own records, and the series may have further members that aren't given here. A pair of members is compared in the methods that have both. The methods disagree on it if two put it in opposite orders, each by more than any stated margin, and it's otherwise too close to tell if one is within that margin. Signs are counted likewise. A percentage is null where the mean size is within the margin. Agreement between methods doesn't show that they're right.", "quantities": [{"quantity": "1000 over the mean static permittivity", "methods_and_checks": [{"for": ["n = 0"], "about": "DFT in VASP at 0 K, in small ordered cells, from structures that the learned potential PET-MAD proposed. Each functional has its own relaxations. A ferroelectric cell's permittivity is that of one frozen domain. So a dopant or strain that makes it more polar can lower it here, and yet raise it at room temperature, by bringing the Curie point nearer. No such permittivity has a check against measurements. Of the checks against measurements that bear on such cells, r²SCAN+rVV10 passed 1 and missed 2, as the members' records say."}, {"for": ["n = 1 in 16 formula units, Ti₁₅SiO₃₂", "n = 1 in 8 formula units, Ti₇SiO₁₆"], "about": "DFT in VASP at 0 K, in small ordered cells, from structures that the learned potential PET-MAD proposed. Each functional has its own relaxations. A ferroelectric cell's permittivity is that of one frozen domain. So a dopant or strain that makes it more polar can lower it here, and yet raise it at room temperature, by bringing the Curie point nearer. No such permittivity has a check against measurements. Of the checks against measurements that bear on such cells, r²SCAN+rVV10 passed 1 and missed 3, as the members' records say. It missed the check of changes with doping and alloying. A doped cell is one arrangement in one shape of cell, either of which can decide the sign of a change."}], "members": [{"member": "n = 0", "r²SCAN+rVV10": 21.0, "PBEsol": 19.3, "LDA": 22.4}, {"member": "n = 1 in 16 formula units, Ti₁₅SiO₃₂", "r²SCAN+rVV10": 23.9, "PBEsol": 22.3, "LDA": 25.6}, {"member": "n = 1 in 8 formula units, Ti₇SiO₁₆", "r²SCAN+rVV10": 27.3, "PBEsol": 25.8, "LDA": 29.3}], "agreement": {"margin": 0.4, "all methods": {"on_each_member's_sign": {"agree": 3, "disagree": 0}, "on_each_pair's_order": {"agree": 3, "disagree": 0}}, "PBEsol against r²SCAN+rVV10": {"on_each_member's_sign": {"agree": 3, "disagree": 0}, "on_each_pair's_order": {"agree": 3, "disagree": 0}, "mean_difference": -1.6, "mean_absolute_difference_as_percent_of_the_mean_size": 6.6, "mean_absolute_difference_in_changes_between_members_as_percent_of_their_mean_size": 3.2}, "LDA against r²SCAN+rVV10": {"on_each_member's_sign": {"agree": 3, "disagree": 0}, "on_each_pair's_order": {"agree": 3, "disagree": 0}, "mean_difference": 1.7, "mean_absolute_difference_as_percent_of_the_mean_size": 7.1, "mean_absolute_difference_in_changes_between_members_as_percent_of_their_mean_size": 9.5}}}, {"quantity": "the permittivity between fields of ±1 MV/cm along the most polarisable axis", "methods_and_checks": [{"for": ["n = 0"], "about": "DFT in VASP at 0 K, in small ordered cells, from structures that the learned potential PET-MAD proposed. Each functional has its own relaxations. Of the checks against measurements that bear on such cells, r²SCAN+rVV10 passed none and missed 1, as the members' records say."}, {"for": ["n = 1 in 16 formula units, Ti₁₅SiO₃₂", "n = 1 in 8 formula units, Ti₇SiO₁₆"], "about": "DFT in VASP at 0 K, in small ordered cells, from structures that the learned potential PET-MAD proposed. Each functional has its own relaxations. Of the checks against measurements that bear on such cells, r²SCAN+rVV10 passed none and missed 1, as the members' records say. A doped cell is one arrangement in one shape of cell, either of which can decide the sign of a change."}], "members": [{"member": "n = 0", "r²SCAN+rVV10": 57.3, "PBEsol": 62.6, "LDA": 53.1}, {"member": "n = 1 in 16 formula units, Ti₁₅SiO₃₂", "r²SCAN+rVV10": 49.7, "PBEsol": 53.3, "LDA": 45.4}, {"member": "n = 1 in 8 formula units, Ti₇SiO₁₆", "r²SCAN+rVV10": 42.8, "PBEsol": 45.5, "LDA": 39.3}], "agreement": {"margin": 1.6, "all methods": {"on_each_member's_sign": {"agree": 3, "disagree": 0}, "on_each_pair's_order": {"agree": 3, "disagree": 0}}, "PBEsol against r²SCAN+rVV10": {"on_each_member's_sign": {"agree": 3, "disagree": 0}, "on_each_pair's_order": {"agree": 3, "disagree": 0}, "mean_difference": 3.87, "mean_absolute_difference_as_percent_of_the_mean_size": 7.7, "mean_absolute_difference_in_changes_between_members_as_percent_of_their_mean_size": 17.9}, "LDA against r²SCAN+rVV10": {"on_each_member's_sign": {"agree": 3, "disagree": 0}, "on_each_pair's_order": {"agree": 3, "disagree": 0}, "mean_difference": -4.0, "mean_absolute_difference_as_percent_of_the_mean_size": 8.0, "mean_absolute_difference_in_changes_between_members_as_percent_of_their_mean_size": 5.5}}}, {"quantity": "the gap, in eV", "methods_and_checks": [{"for": ["n = 0"], "about": "DFT in VASP at 0 K, in small ordered cells, from structures that the learned potential PET-MAD proposed. Each functional has its own relaxations, but for the hybrids and any G₀W₀, which are on the r²SCAN+rVV10 structures. Of the checks against measurements that bear on such cells, HSE06 passed 1 and missed none, as the members' records say."}, {"for": ["n = 1 in 16 formula units, Ti₁₅SiO₃₂", "n = 1 in 8 formula units, Ti₇SiO₁₆"], "about": "DFT in VASP at 0 K, in small ordered cells, from structures that the learned potential PET-MAD proposed. Each functional has its own relaxations, but for the hybrids and any G₀W₀, which are on the r²SCAN+rVV10 structures. Of the checks against measurements that bear on such cells, HSE06 passed 1 and missed none, as the members' records say. A doped cell is one arrangement in one shape of cell, either of which can decide the sign of a change."}], "members": [{"member": "n = 0", "r²SCAN+rVV10": 2.55, "PBEsol": 2.14, "LDA": 2.11, "HSE06": 3.69, "dielectric-dependent hybrid": 3.5, "G₀W₀": 3.91}, {"member": "n = 1 in 16 formula units, Ti₁₅SiO₃₂", "r²SCAN+rVV10": 2.35, "PBEsol": 1.97, "LDA": 1.94, "HSE06": 3.5, "dielectric-dependent hybrid": 3.35}, {"member": "n = 1 in 8 formula units, Ti₇SiO₁₆", "r²SCAN+rVV10": 2.18, "PBEsol": 1.81, "LDA": 1.77, "HSE06": 3.34, "dielectric-dependent hybrid": 3.23}], "agreement": {"margin": 0.02, "all methods": {"on_each_member's_sign": {"agree": 3, "disagree": 0}, "on_each_pair's_order": {"agree": 3, "disagree": 0}}, "PBEsol against r²SCAN+rVV10": {"on_each_member's_sign": {"agree": 3, "disagree": 0}, "on_each_pair's_order": {"agree": 3, "disagree": 0}, "mean_difference": -0.387, "mean_absolute_difference_as_percent_of_the_mean_size": 16.4, "mean_absolute_difference_in_changes_between_members_as_percent_of_their_mean_size": 10.8}, "LDA against r²SCAN+rVV10": {"on_each_member's_sign": {"agree": 3, "disagree": 0}, "on_each_pair's_order": {"agree": 3, "disagree": 0}, "mean_difference": -0.42, "mean_absolute_difference_as_percent_of_the_mean_size": 17.8, "mean_absolute_difference_in_changes_between_members_as_percent_of_their_mean_size": 8.1}, "HSE06 against r²SCAN+rVV10": {"on_each_member's_sign": {"agree": 3, "disagree": 0}, "on_each_pair's_order": {"agree": 3, "disagree": 0}, "mean_difference": 1.15, "mean_absolute_difference_as_percent_of_the_mean_size": 48.7, "mean_absolute_difference_in_changes_between_members_as_percent_of_their_mean_size": 5.4}, "dielectric-dependent hybrid against r²SCAN+rVV10": {"on_each_member's_sign": {"agree": 3, "disagree": 0}, "on_each_pair's_order": {"agree": 3, "disagree": 0}, "mean_difference": 1.0, "mean_absolute_difference_as_percent_of_the_mean_size": 42.4, "mean_absolute_difference_in_changes_between_members_as_percent_of_their_mean_size": 27.0}}}]}